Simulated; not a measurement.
{"formula": "Na2BeTiS4", "space_group": "I-4", "property": "relaxed structure and formation energy", "method": {"name": "r²SCAN", "program": "dft", "known_error": "On compounds other than oxides and halides in our tests, it missed measured formation enthalpies by 0.06 eV per atom and volumes by 1.6% on average. Its competing phases and elements may have used any of our builds. Put on one zero, their energies agreed within 0.13 meV per atom in nine of ten, but about one magnetic run in fifty ended in another state."}, "notes": ["A learned potential took the relaxation's first steps, and DFT finished it. No distortion of lower symmetry was looked for, except any that an order of spins or orbitals brings, so the crystal may be unstable against one.", "The hull is built from a list of measured and predicted phases of these elements, in the same method. Most of those were relaxed by a learned potential and then loosely by DFT, which in a few left the potential's cell as it was.", "In our tests the cohesive energies of 22 transition metals missed by 0.4 eV per atom on average, and a compound carries its elements' errors in proportion.", "A label such as Na1 counts that element's sites, in the structure's order.", "Our list of phases has no other structure of this formula, so none was compared.", "The gap in r²SCAN is typically 20 to 30% too narrow, by our tests."], "structure": {"cell": {"a": 6.115, "c": 9.458}, "sites": [["Na", "2a", 0, 0, 0], ["Na", "2c", 0, 0.5, 0.25], ["Be", "2b", 0, 0, 0.5], ["Ti", "2d", 0, 0.5, 0.75], ["S", "8g", 0.1703, 0.239, 0.6202]], "relaxed_in": "r²SCAN", "before_relaxation": {"source": "a calculated one from the Alexandria database", "space_group": "I-4", "cell": {"a": 6.124, "c": 9.605}, "sites": [["Na", "2a", 0, 0, 0], ["Na", "2c", 0, 0.5, 0.25], ["Be", "2b", 0, 0, 0.5], ["Ti", "2d", 0, 0.5, 0.75], ["S", "8g", 0.1681, 0.2381, 0.6203]]}}, "values": {"formation_energy_eV_per_atom": -1.347, "energy_above_hull_meV_per_atom": 87, "cohesive_energy_eV_per_atom": 4.15, "band_gap_eV": 2.47, "gap_is_direct": false, "least_direct_gap_eV": 2.58, "density_g_per_cm3": 2.17, "volume_Å3_per_atom": 22.1, "magnetic_order": "none", "dimensions_of_bonding": 3, "is_polar": false, "nearest_neighbours_Å": {"Be–S": 2.12, "Ti–S": 2.27, "Na–S": 2.78}, "neighbours": {"Na1": "4 S at 2.81 Å [NaS₄, with angles of 99 and 132°]", "Na2": "4 S at 2.78 Å [NaS₄ tetrahedron, angles 101 to 128°]", "Be": "4 S at 2.12 Å [BeS₄ tetrahedron, angles 107 to 115°]", "Ti": "4 S at 2.27 Å [TiS₄ tetrahedron, angles 107 to 114°]", "S": "1 Be at 2.12 Å, 1 Ti at 2.27 Å and 2 Na at 2.78 and 2.81 Å"}, "shortest_distances_of_other_pairs_Å": {"Na–Na": 3.86, "Na–Be": 3.86, "Na–Ti": 3.86, "Be–Ti": 3.86}, "lowest_mixture_of_other_formulas": [{"formula": "Na2TiS3", "space_group": "C2/m", "share_of_atoms": 0.75, "formation_energy_eV_per_atom": -1.505, "structure_is_by_analogy": true}, {"formula": "BeS", "space_group": "F-43m", "share_of_atoms": 0.25, "formation_energy_eV_per_atom": -1.222, "structure_is_from": "the Materials Project"}], "energy_above_that_mixture_meV_per_atom": 87}, "notes_on_the_results": {"notes": ["Through its 4 S, each Na shares corners with 4 Na (Na–S–Na 88°), 4 Be and 4 Ti. Through its 4 S, Be shares corners with 8 Na and 4 Ti. Through its 4 S, Ti shares corners with 8 Na and 4 Be.", "The formation energy is relative to bcc Na, hcp Be, ω-Ti (lower in r²SCAN than its usual form) and orthorhombic S₈.", "No moments survive from a start with parallel spins.", "The band gap is indirect, from the zone-boundary point k = (0.5, 0, 0.5) to the zone-boundary point k = (0, 0, 1). The least direct gap lies at the zone-boundary point k = (0, 0, 1). Here k is in the reciprocal axes of the conventional cell."]}, "run_times": {"relaxation_and_ground_state": ["The learned potential PET-MAD, first guess at the structure, which DFT may not use (8 atoms): 10 s on 4 vCPUs (AMD EPYC).", "r²SCAN single point, 2 runs (8 atoms): 11 s (4×4×4 k-mesh, spin-polarised) and 12 s (6×6×6 k-mesh) on 4 vCPUs (Intel Xeon).", "r²SCAN relaxation (8 atoms, 4×4×4 k-mesh, 4 steps): 11 s on 4 vCPUs (Intel Xeon).", "r²SCAN single point with band energies, 2 runs (8 atoms, 4×4×4 k-mesh): 16 s (bands at 45 k-points) and 17 s (bands at 62 k-points) on 4 vCPUs (Intel Xeon).", "Together these used 5.1 vCPU-minutes."]}}